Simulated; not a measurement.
{"formula": "Cu3PuSe3", "space_group": "R-3", "property": "effective masses", "method": {"name": "r²SCAN without spin–orbit coupling or phonons, as the bare bands' conductivity masses, averaged over each edge's carriers at 300 K", "program": "The DFT code and BoltzTraP2 26.3.1", "known_error": "We have no test on magnets or on bands as narrow as its electrons', whose masses depend strongly on the functional, and whose real carriers often hop as small polarons."}, "notes": ["A carrier's mass is the harmonic mean over directions.", "The distance to the next band is the least at one k-point, among the states within 0.1 eV of the edge.", "The masses are averaged over magnetic domains.", "The moments are held in their order, which a real crystal may have lost at 300 K. Another order, even of nearly the same energy, can halve or double a heavy mass.", "In reality an actinide's 5f bands are much changed by spin–orbit coupling and by correlation, which are left out, so the figures for any edge that is made of them are only a rough guide.", "The remaining notes are on the crystal's structure and ground state.", "A partly filled 5f shell has several states in r²SCAN, and a calculation can end in one that is up to 0.1 eV per atom above the lowest, with another gap and another ranking of the magnetic orders.", "r²SCAN puts the filled 5f levels of plutonium too high and the empty ones too low, so the real gap may be much wider than r²SCAN's.", "r²SCAN can choose the wrong magnetic order, or give one to a crystal that really has none."], "caution": "Some of these results are doubtful; see the notes after them.", "structure": {"cell": {"a": 7.009, "c": 20.133}, "sites": [["Cu", "18f", 0.0029, 0.351, 0.125], ["Pu", "6c", 0, 0, 0.3336], ["Se", "18f", 0.0013, 0.3248, 0.915]], "relaxed_in": "r²SCAN", "starting_structure": "a calculated one from the Alexandria database"}, "values": {"electron_mass_mₑ": 17, "electron_masses_by_direction_mₑ": {"in the ab plane": 18, "along c": 14}, "electron_density_of_states_mass_mₑ": 15, "effective_density_of_conduction_states_at_300_K_per_cm3": 1.4e+21, "distance_to_the_next_conduction_band_of_its_spin_eV": 0.01, "hole_mass_mₑ": 0.46, "hole_masses_by_direction_mₑ": {"in the ab plane": 0.38, "along c": 0.83}, "hole_density_of_states_mass_mₑ": 0.68, "effective_density_of_valence_states_at_300_K_per_cm3": 1.4e+19, "distance_to_the_next_valence_band_of_its_spin_eV": 0.32}, "ground_state": {"method": "r²SCAN", "program": "dft", "energy_above_hull_meV_per_atom": 11, "magnetic_order": "antiferromagnetic"}, "notes_on_the_results": {"notes": ["The gap of these bands, 0.28 eV, is well under HSE06's, 1.57, so their edges may be other states than the real ones, or have other shapes.", "The magnetic cell is twice as large as the crystal's primitive cell. That folds the bands, so the next band can be the same one, brought from another wavevector.", "The remaining notes are on the crystal's structure and ground state.", "The ground state's moments on plutonium are the spins alone, without the orbital moments that spin–orbit coupling brings. The real moments on plutonium, and their order, may be quite different, or they may vanish.", "In its magnetic order, a distortion strains the crystal by up to 0.9% and shifts atoms by up to 0.07 Å, which is averaged out in the structure that is given.", "The ground state's band edges weren't searched for again with spin–orbit coupling, so its gap with that may be too wide."]}, "run_times": {"this_property": ["r²SCAN single point with band energies, 10 runs (28 atoms, 100 k-points, spin-polarised): from 5.0 min (bands at 56 k-points) to 24 min (bands at 130 k-points) on 16 vCPUs, summing to 1.9 h.", "BoltzTraP2, band interpolation and Boltzmann transport (28 atoms, 16 bands, 575 irreducible k-points): 8 s on 4 vCPUs (AMD EPYC).", "Together these used 30 vCPU-hours."]}}